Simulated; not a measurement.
{"formula": "MnFe3Te4", "space_group": "Cm", "property": "piezoelectric response", "method": {"name": "r²SCAN+U (U = 2.5 eV on Fe and 1.7 eV on Mn), from the Berry phases and stresses of strained cells, the Born charges and the vibrations at Γ, at 0 K, with those charges from Berry phases, and with the electronic permittivity in HSE06, in its magnetic order", "program": "dft", "known_error": "In our tests of r²SCAN on three crystals like wurtzite, d₃₃ was 2 to 20% from the measured one, and a soft crystal's coefficients, or those whose electrons' and atoms' parts largely cancel, can be much further off; none of those tests was on a magnet or was in r²SCAN+U."}, "notes": ["Perturbation theory here doesn't take r²SCAN with spin, so the electronic permittivity, on which k² and g rest in part, is HSE06's. In our tests HSE06's electronic permittivity was 5% below the measured one in MnO, and 7 to 25% below PBEsol+U's in four oxides.", "The coefficients are the independent ones of one domain, in Voigt's notation, with x along a and y in the plane of a and b. e is for a held strain, and d for a free crystal. Both change sign in the inverted crystal.", "The values leave out spin–orbit coupling.", "The remaining notes are on the crystal's structure and ground state.", "r²SCAN's large moments can open a gap in a chalcogenide or pnictide of Fe, Co or Ni that is really a metal, as FeSe is, though a real gap may also be over twice as wide.", "r²SCAN can choose the wrong magnetic order, or give one to a crystal that really has none."], "caution": "The crystal's structure or ground state is in some doubt; see the notes after the results.", "values": {"largest_longitudinal_e_C_per_m2": 0.12, "largest_longitudinal_d_pC_per_N": 3.6, "largest_shear_d_pC_per_N": 5.7, "size_of_hydrostatic_d_pC_per_N": 1.0, "largest_longitudinal_g_mV_m_per_N": 44.9, "largest_thickness_coupling_k2_percent": 0.4, "largest_shear_thickness_coupling_k2_percent": 0.6, "largest_clamped_film_e31f_C_per_m2": 0.11, "largest_harvesting_figure_GPa": 0.16, "e_C_per_m2": {"e11": -0.02, "e12": 0.01, "e13": 0.02, "e15": 0.08, "e24": -0.05, "e26": 0.03, "e31": 0.11, "e32": -0.05, "e33": 0.0, "e35": -0.03}, "d_pC_per_N": {"d11": -0.7, "d12": 0.2, "d13": 0.7, "d15": 4.7, "d24": -3.4, "d26": 3.8, "d31": 3.3, "d32": -1.9, "d33": -0.5, "d35": -1.5}, "elastic_constants_GPa": {"C11": 40.7, "C12": 9.4, "C13": 14.9, "C22": 42.4, "C23": 15.0, "C33": 43.0, "C44": 15.3, "C55": 16.1, "C66": 8.0, "C15": -1.1, "C25": 0.2, "C35": -0.4, "C46": 0.0}}, "structure": {"cell": {"a": 8.335, "b": 8.451, "c": 6.155, "beta": 91.94}, "sites": [["Mn", "2a", 0, 0, 0], ["Fe", "2a", 0.0187, 0, 0.5086], ["Fe", "4b", 0.2696, 0.2561, 0.0052], ["Te", "2a", 0.2694, 0, 0.2554], ["Te", "2a", 0.7511, 0, 0.2734], ["Te", "4b", 0.0135, 0.2598, 0.742]], "relaxed_in": "r²SCAN", "starting_structure": "a guess, made by putting other elements into a known structure and scaling its cell"}, "ground_state": {"method": "r²SCAN", "program": "dft", "energy_above_hull_meV_per_atom": 107, "magnetic_order": "antiferromagnetic", "kind_of_order_is_decided_in_this_method": false}, "notes_on_the_results": {"notes": ["In r²SCAN the gap is under 0.3 eV, so the crystal was relaxed again in r²SCAN+U, with a U of 2.5 eV on Fe and 1.7 eV on Mn. These results are for that crystal, and the structure that is given is the one from which it began. The new cell is 10.0% larger, and its gap on the k-mesh is 1.19 eV.", "The longitudinal e is largest in size along (x, y, z) = (−0.82, 0.00, 0.57), at +0.12 C/m². Of that, +0.30 comes from the electrons with the atoms held, and −0.18 from the atoms' shifts, to which the vibration at 183 cm⁻¹ (71% Fe and 27% Te, by kinetic energy) gives −0.40.", "A plate's most nearly longitudinal thickness vibration has a coupling k² of up to 0.4%, with the plate's normal along (x, y, z) = (−0.82, 0.00, 0.57). Along it, the static permittivity with the cell held is 9.0, and the stiffness against stretching is 45 GPa. A shear thickness vibration's k² is up to 0.6%, with the normal along (x, y, z) = (−0.51, 0.42, 0.75). Its motion is along (x, y, z) = (0.69, 0.72, 0.11), with an e of 0.09 C/m² in size and a stiffness at zero field of 16.1 GPa. The static permittivity along that normal is 8.8.", "In a film that its substrate holds in the plane, the transverse coefficient e₃₁,f, which is the charge on its faces for a stretch in the plane, is up to 0.11 C/m² in size, with the film's normal along (x, y, z) = (0.07, 0.00, 1.00). With that normal, e₃₁,f is +0.11 C/m² for a stretch along (x, y, z) = (1.00, 0.00, −0.07), against −0.05 for one across that. Of the +0.11, +0.36 comes from the electrons with the atoms held, and −0.25 from the atoms' shifts, to which the vibration at 188 cm⁻¹ (68% Fe and 23% Te, by kinetic energy) gives −0.30. The harvesting figure e₃₁,f²/ε is up to 0.16 GPa, with the normal along (x, y, z) = (0.07, 0.00, 1.00), where the film's relative permittivity is 8.4.", "In size, the largest longitudinal d is 3.6 pC/N, along (x, y, z) = (−0.84, 0.00, 0.55). The largest voltage coefficient g of a plate with electrodes on its faces, which is d over the free crystal's permittivity, both along its normal, is 44.9 mV m/N, along (x, y, z) = (−0.83, 0.00, 0.56). The largest shear coefficient of any cut is 5.7 pC/N in size, with the field along (x, y, z) = (−0.54, 0.40, 0.75), and the shear in a plane that contains the field. The hydrostatic coefficient, which is the polarisation that an equal pressure on all sides gives, is 1.0 pC/N in size.", "In r²SCAN+U the crystal relaxed again to a volume 10% larger than the given structure's. So the given structure's own values may differ.", "For comparison, the crystal was relaxed again and calculated wholly in PBEsol, with a U of 3.5 eV on Fe and 3.9 eV on Mn. Against the new cell's, its volume there is 6.9% smaller. Its gap on the k-mesh is then 0.68 eV. That gives a largest longitudinal e of 0.21 C/m² and d of 6.4 pC/N. That relaxation, and any run in PBEsol with phonons or Berry phases, count in this record's times, but not in its values.", "The remaining notes are on the crystal's structure and ground state.", "The crystal's relaxation began in space group P-43m with 8 atoms in the primitive cell, and didn't keep that symmetry.", "The magnetic order is undecided, since the states that were compared may fill their orbitals differently."]}, "run_times": {"this_property": ["r²SCAN+U single point, 4 runs (16 atoms, spin-polarised): from 13 s (12 k-points, light settings) to 45 s (24 k-points) on 4 vCPUs (AMD EPYC), summing to 90 s.", "r²SCAN+U single point (16 atoms, 90 k-points, spin-polarised): 39 s on 16 vCPUs (AMD EPYC).", "r²SCAN+U search for the lowest filling of the orbitals, 2 runs (16 atoms, 8 k-points, spin-polarised, light settings): 27 to 94 s each on 4 vCPUs (AMD EPYC).", "r²SCAN+U relaxation (16 atoms, 54 k-points, spin-polarised, 6 steps): 68 s on 16 vCPUs (Intel Xeon).", "r²SCAN+U single point with band energies, 3 runs (16 atoms, 90 k-points, spin-polarised): from 30 s (bands at 10 k-points) to 73 s (bands at 74 k-points) on 16 vCPUs (AMD EPYC), summing to 2.3 min.", "r²SCAN+U finite-difference Γ-point phonons with their ground state (16 atoms, 54 k-points, spin-polarised): 20 min on 16 vCPUs (AMD EPYC).", "r²SCAN+U single point with Berry-phase polarisation, 38 runs (16 atoms, spin-polarised): from 36 s (96 k-points) to 4.7 min (150 k-points) on 16 vCPUs, summing to 85 min.", "HSE06 single point (16 atoms, 16 k-points, spin-polarised): 50 min on 16 vCPUs (AMD EPYC).", "HSE06 DFPT permittivity and Born charges with their ground state (16 atoms, 16 k-points, further k-points of its own for the field's response, spin-polarised): 54 min on 32 vCPUs (Intel Xeon).", "PBEsol+U single point, 4 runs (16 atoms, spin-polarised): from 9 s (16 k-points, light settings) to 24 s (24 k-points) on 4 vCPUs (AMD EPYC), summing to 58 s.", "PBEsol+U single point, 2 runs (16 atoms, spin-polarised): 47 s (128 k-points) and 79 s (90 k-points) on 16 vCPUs.", "PBEsol+U search for the lowest filling of the orbitals, 2 runs (16 atoms, 8 k-points, spin-polarised, light settings): 22 to 52 s each on 4 vCPUs (AMD EPYC).", "PBEsol+U relaxation (16 atoms, 54 k-points, spin-polarised, 6 steps): 35 s on 16 vCPUs (AMD EPYC).", "PBEsol+U single point with band energies, 2 runs (16 atoms, 90 k-points, spin-polarised): 39 s (bands at 32 k-points) and 2.8 min (bands at 121 k-points) on 16 vCPUs.", "PBEsol+U DFPT Γ-point phonons, permittivity and Born charges with their ground state (16 atoms, 90 k-points, 384-point k-mesh for the field's response in a reduced basis, spin-polarised): 3.1 h on 32 vCPUs (Intel Xeon).", "PBEsol+U single point with Berry-phase polarisation, 9 runs (16 atoms, 288 k-points, spin-polarised): 58 s to 3.5 min each on 16 vCPUs, summing to 18 min.", "Together these used 176 vCPU-hours."]}}